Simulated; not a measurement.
{"series": "Binding of H₂PO₄⁻, to give Cu(II) with n × phosphate, at a net charge of +2 − n", "what_changes": "the number of ligands, n", "about": "These values are gathered from the members' own records, and the series may have further members that aren't given here. A pair of members is compared in the methods that have both. The methods disagree on it if two put it in opposite orders, each by more than any stated margin, and it's otherwise too close to tell if one is within that margin. Signs are counted likewise. A percentage is null where the mean size is within the margin. Agreement between methods doesn't show that they're right.", "quantities": [{"quantity": "log₁₀ K of binding, with 12 outer waters", "methods_and_checks": ["Single points in def2-TZVPD and SMD water, with any CCSD(T) in a local approximation (DLPNO) and near its basis limit, on B3LYP-D4's structures and vibrations of the lowest forms that a learned potential proposed, at 25 °C. Any CCSD(T) has ωB97M-V's outer waters. All methods share their arrangements, which scatter by about 6 kJ/mol a solute, so small differences between members may be chance. Against 553 binding constants that were measured, or follow from measured constants, ωB97M-V's values with 12 outer waters were 2.5 powers of ten off on average (50% of their mean size), with a mean error of +1.8. The other methods' average misses were: PBE0-D3(BJ) 3.3, r²SCAN-D4 2.9, CCSD(T) 2.5 (on 131). Between like-charged cases that differ only in the ion or the ligand, the 2741 changes were off by 67% of their measured mean size, and 92% of the 1754 of a power of ten or more had the right sign. Within one oxidation state, the 2708 changes were off by 67% of their measured mean size, and 92% of the 1736 of a power of ten or more had the right sign. The check of ωB97M-V, whose marks were 2 powers of ten, 50% and 85%, was missed."], "members": [{"member": "n = 1", "note": "[Cu(H₂O)₆]²⁺ + H₂PO₄⁻ ⇌ [Cu(H₂PO₄)(H₂O)₄]⁺ + 2 H₂O.", "ωB97M-V": 0.7, "PBE0-D3(BJ)": 1.4, "r²SCAN-D4": 0.6}, {"member": "n = 2", "note": "[Cu(H₂PO₄)(H₂O)₄]⁺ + H₂PO₄⁻ ⇌ [Cu(H₂PO₄)₂(H₂O)₃] + H₂O.", "ωB97M-V": 2.9, "PBE0-D3(BJ)": 5.0, "r²SCAN-D4": 3.0}, {"member": "n = 3", "note": "[Cu(H₂PO₄)₂(H₂O)₃] + H₂PO₄⁻ ⇌ [Cu(H₂PO₄)₃(H₂O)₂]⁻ + H₂O. Its record lists a doubt.", "ωB97M-V": 2.0, "PBE0-D3(BJ)": 2.5, "r²SCAN-D4": 1.8}], "agreement": {"margin": 0.5, "all methods": {"on_each_member's_sign": {"agree": 3, "disagree": 0}, "on_each_pair's_order": {"agree": 3, "disagree": 0}}, "PBE0-D3(BJ) against ωB97M-V": {"on_each_member's_sign": {"agree": 3, "disagree": 0}, "on_each_pair's_order": {"agree": 3, "disagree": 0}, "mean_difference": 1.1, "mean_absolute_difference_as_percent_of_the_mean_size": 58.9, "mean_absolute_difference_in_changes_between_members_as_percent_of_their_mean_size": 72.7}, "r²SCAN-D4 against ωB97M-V": {"on_each_member's_sign": {"agree": 3, "disagree": 0}, "on_each_pair's_order": {"agree": 3, "disagree": 0}, "mean_difference": -0.0667, "mean_absolute_difference_as_percent_of_the_mean_size": 7.1, "mean_absolute_difference_in_changes_between_members_as_percent_of_their_mean_size": 13.6}}}, {"quantity": "log₁₀ K of binding, with no outer waters", "methods_and_checks": ["Single points in def2-TZVPD and SMD water, with any CCSD(T) in a local approximation (DLPNO) and near its basis limit, on B3LYP-D4's structures and vibrations of the lowest forms that a learned potential proposed, at 25 °C. Each species' form was chosen by ωB97M-V, allowing for outer waters, and so needn't be its lowest without them, or in another method. Against 553 binding constants that were measured, or follow from measured constants, ωB97M-V's values with no outer waters were 9.3 powers of ten off on average (185% of their mean size), with a mean error of +9.3. The other methods' average misses were: PBE0-D3(BJ) 10.0, r²SCAN-D4 10.1, LC-ωPBE-D3(BJ) 10.4, CCSD(T) 9.1 (on 188). Between like-charged cases that differ only in the ion or the ligand, the 2741 changes were off by 121% of their measured mean size, and 93% of the 1754 of a power of ten or more had the right sign. Within one oxidation state, the 2708 changes were off by 120% of their measured mean size, and 93% of the 1736 of a power of ten or more had the right sign. The check of ωB97M-V, whose marks were 2 powers of ten, 50% and 85%, was missed."], "members": [{"member": "n = 1", "note": "[Cu(H₂O)₆]²⁺ + H₂PO₄⁻ ⇌ [Cu(H₂PO₄)(H₂O)₅]⁺ + H₂O.", "ωB97M-V": 6.4, "PBE0-D3(BJ)": 7.0, "r²SCAN-D4": 7.4, "LC-ωPBE-D3(BJ)": 6.7}, {"member": "n = 2", "note": "[Cu(H₂PO₄)(H₂O)₅]⁺ + H₂PO₄⁻ ⇌ [Cu(H₂PO₄)₂(H₂O)₄] + H₂O.", "ωB97M-V": 7.8, "PBE0-D3(BJ)": 8.4, "r²SCAN-D4": 8.8, "LC-ωPBE-D3(BJ)": 8.6}, {"member": "n = 3", "note": "[Cu(H₂PO₄)₂(H₂O)₄] + H₂PO₄⁻ ⇌ [Cu(H₂PO₄)₃(H₂O)₂]⁻ + 2 H₂O. Its record lists a doubt.", "ωB97M-V": 5.2, "PBE0-D3(BJ)": 7.6, "r²SCAN-D4": 6.5, "LC-ωPBE-D3(BJ)": 7.3}], "agreement": {"margin": 0.5, "all methods": {"on_each_member's_sign": {"agree": 3, "disagree": 0}, "on_each_pair's_order": {"agree": 2, "disagree": 1}}, "PBE0-D3(BJ) against ωB97M-V": {"on_each_member's_sign": {"agree": 3, "disagree": 0}, "on_each_pair's_order": {"agree": 2, "disagree": 1}, "mean_difference": 1.2, "mean_absolute_difference_as_percent_of_the_mean_size": 18.6, "mean_absolute_difference_in_changes_between_members_as_percent_of_their_mean_size": 69.2}, "r²SCAN-D4 against ωB97M-V": {"on_each_member's_sign": {"agree": 3, "disagree": 0}, "on_each_pair's_order": {"agree": 3, "disagree": 0}, "mean_difference": 1.1, "mean_absolute_difference_as_percent_of_the_mean_size": 17.0, "mean_absolute_difference_in_changes_between_members_as_percent_of_their_mean_size": 11.5}, "LC-ωPBE-D3(BJ) against ωB97M-V": {"on_each_member's_sign": {"agree": 3, "disagree": 0}, "on_each_pair's_order": {"agree": 2, "disagree": 1}, "mean_difference": 1.07, "mean_absolute_difference_as_percent_of_the_mean_size": 16.5, "mean_absolute_difference_in_changes_between_members_as_percent_of_their_mean_size": 69.2}}}, {"quantity": "the product's shortest bond from the centre to that ligand, in Å", "methods_and_checks": ["B3LYP-D4 in C-PCM water, with no outer waters. Each species' form was chosen by ωB97M-V, allowing for outer waters, and so needn't be its lowest without them, or in another method."], "members": [{"member": "n = 1", "note": "In [Cu(H₂PO₄)(H₂O)₅]⁺.", "B3LYP-D4": 1.967}, {"member": "n = 2", "note": "In [Cu(H₂PO₄)₂(H₂O)₄].", "B3LYP-D4": 1.981}, {"member": "n = 3", "note": "In [Cu(H₂PO₄)₃(H₂O)₂]⁻.", "B3LYP-D4": 1.952}]}]}